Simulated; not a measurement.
{"formula": "Ti2O(PO4)2", "space_group": "C2/m", "property": "electric field gradients and quadrupole couplings", "method": {"name": "r²SCAN", "program": "dft", "known_error": "In our tests on 74 crystals, 83 quadrupole couplings of various elements lay typically 10% from the measured ones, and within 25% four times in five, though small ones can be far off."}, "notes": ["The gradients are for atoms at rest. Vzz is the tensor's principal value of largest size. A coupling is the size of eQVzz/h, for the isotope's tabulated quadrupole moment Q (Stone, IAEA, INDC(NDS)-0833, 2021). A site's number counts its element's sites in the structure's order.", "The remaining notes are on the crystal's structure and ground state.", "In a wide-gap oxide of Ti, V, Nb, Ta, Mo or W, the gap in r²SCAN is typically 0 to 15% below the measured edge of absorption, by our tests."], "caution": "Some of these results are doubtful; see the notes after them.", "values": {"sites": {"Ti1": {"Vzz_1e21_V_per_m2": 2.73, "asymmetry": 0.54, "Vzz_axis": "at 28° to its shortest bond (to O)", "isotope": "49Ti", "quadrupole_coupling_size_MHz": 16.3, "highest_NQR_line_MHz": 3.38}, "Ti2": {"Vzz_1e21_V_per_m2": -5.38, "asymmetry": 0.59, "Vzz_axis": "along b (towards a neighbouring O)", "isotope": "49Ti", "quadrupole_coupling_size_MHz": 32.1, "highest_NQR_line_MHz": 6.62}, "P1": {"Vzz_1e21_V_per_m2": 0.74, "asymmetry": 0.86}, "P2": {"Vzz_1e21_V_per_m2": 2.41, "asymmetry": 0.84}, "O1": {"Vzz_1e21_V_per_m2": 8.8, "asymmetry": 0.36, "isotope": "17O", "quadrupole_coupling_size_MHz": 5.45, "highest_NQR_line_MHz": 1.6}, "O2": {"Vzz_1e21_V_per_m2": 4.17, "asymmetry": 0.19, "isotope": "17O", "quadrupole_coupling_size_MHz": 2.58, "highest_NQR_line_MHz": 0.768}, "O3": {"Vzz_1e21_V_per_m2": 8.49, "asymmetry": 0.8, "isotope": "17O", "quadrupole_coupling_size_MHz": 5.25, "highest_NQR_line_MHz": 1.44}, "O4": {"Vzz_1e21_V_per_m2": 10.2, "asymmetry": 0.04, "isotope": "17O", "quadrupole_coupling_size_MHz": 6.33, "highest_NQR_line_MHz": 1.9}, "O5": {"Vzz_1e21_V_per_m2": 7.93, "asymmetry": 0.88, "isotope": "17O", "quadrupole_coupling_size_MHz": 4.91, "highest_NQR_line_MHz": 1.32}, "O6": {"Vzz_1e21_V_per_m2": 9.35, "asymmetry": 0.05, "isotope": "17O", "quadrupole_coupling_size_MHz": 5.79, "highest_NQR_line_MHz": 1.73}, "O7": {"Vzz_1e21_V_per_m2": 9.27, "asymmetry": 0.13, "isotope": "17O", "quadrupole_coupling_size_MHz": 5.74, "highest_NQR_line_MHz": 1.72}}}, "structure": {"cell": {"a": 13.133, "b": 6.316, "c": 9.647, "beta": 131.81}, "sites": [["Ti", "4i", 0.0533, 0, 0.4053], ["Ti", "4i", 0.3163, 0, 0.8604], ["P", "4i", 0.1685, 0, 0.0391], ["P", "4i", 0.4074, 0, 0.6577], ["O", "4i", 0.0249, 0, 0.8448], ["O", "4i", 0.1143, 0, 0.659], ["O", "4i", 0.2616, 0, 0.5887], ["O", "4i", 0.2765, 0, 0.0219], ["O", "4i", 0.4851, 0, 0.8687], ["O", "8j", 0.0665, 0.3049, 0.4051], ["O", "8j", 0.1841, 0.1972, 0.1444]], "relaxed_in": "r²SCAN", "starting_structure": "a guess, made by putting other elements into another crystal's structure, and relaxing or resizing it with learned potentials"}, "ground_state": {"method": "r²SCAN", "program": "dft", "energy_above_hull_meV_per_atom": 0, "magnetic_order": "none"}, "notes_on_the_results": {"notes": ["Where the asymmetry is near 1, Vzz's sign and axis say little."]}, "run_times": {"this_property": ["r²SCAN single point with electric field gradients (26 atoms, 144 k-points): 12 s on 16 vCPUs (AMD EPYC)."]}}